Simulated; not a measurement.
{"formula": "ScRu", "space_group": "Pm-3m", "property": "relaxed structure and ground state", "method": {"name": "revPBE+D3", "program": "dft", "in_general": "The crystal is relaxed with density functional theory in a plane-wave PAW code, using revPBE+D3, with spin. That is revPBE, a GGA functional, with the D3(BJ) correction for dispersion forces. DFT starts from a learned potential's guess (PET-MAD or PET-OMat) where that lies near the starting structure, and from the starting structure too where the guess goes far. A few collinear magnetic orders are tried wherever a moment survives, and the relaxation keeps the starting symmetry unless such an order lowers it. All this is at 0 K, for perfectly ordered crystals, without zero-point energy, spin–orbit coupling or a Hubbard U."}, "structure": {"cell": {"a": 3.152}, "sites": [["Sc", "1a", 0, 0, 0], ["Ru", "1b", 0.5, 0.5, 0.5]], "relaxed_in": "revPBE+D3", "starting_structure": "a measured one from the Crystallography Open Database", "before_relaxation": {"space_group": "Pm-3m", "cell": {"a": 3.203}, "sites": [["Sc", "1a", 0, 0, 0], ["Ru", "1b", 0.5, 0.5, 0.5]]}}, "values": {"volume_Å3_per_atom": 15.66, "density_g_per_cm3": 7.74, "formation_energy_eV_per_atom": -0.569, "band_gap_eV": 0.0, "magnetic_order": "none"}, "measured": ["Measured at an unlisted temperature: a = 3.203 Å (Transactions of the Metallurgical Society of AIME 224, 1082, 1962; COD 1523180). The relaxed volume is 4.7% smaller."], "notes_on_the_results": {"notes": ["Relaxed ScRu: space group Pm-3m, 2 atoms in the primitive cell, 15.66 Å³ per atom, 7.74 g/cm³", "Neighbours: Sc has 8 Ru at 2.73 Å and 6 Sc at 3.15 Å. Ru has 8 Sc at 2.73 Å and 6 Ru at 3.15 Å.", "Formation energy: −0.569 eV per atom, from hcp Sc (space group P6_3/mmc) and hcp Ru (space group P6_3/mmc).", "Magnetism: no moments. No lower state came from starting with parallel or opposed spins.", "Band gap (revPBE+D3): none, so it is a metal. The density of states at the Fermi level, averaged over about 0.1 eV, is 0.86 per eV per atom."]}, "run_times": {"this_calculation": ["revPBE+D3 single point, 13 runs: from 1 s (2 atoms, 13×13×13 k-mesh, light settings) to 16 s (4 atoms, 1,024 k-points, spin-polarised, light settings) on 4 vCPUs (Intel Xeon), summing to 68 s.", "revPBE+D3 relaxation, 2 runs (2 atoms): 5 s (2,916 k-points, 5 steps) and 8 s (6,912 k-points, 4 steps) on 4 vCPUs (Intel Xeon).", "revPBE+D3 single point with band energies (2 atoms, 1,372 k-points, bands at 231 k-points): 2 s on 4 vCPUs (Intel Xeon).", "s-dftd3, D3 dispersion energies at several volumes (2 atoms): 1 s on 4 vCPUs (AMD EPYC).", "Together these used 5.6 vCPU-minutes."]}}